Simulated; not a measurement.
{"formula": "BaCo2Ge2", "space_group": "I4/mmm", "property": "phonon-limited electrical resistivity", "method": {"name": "An attempt at harmonic phonons and their coupling to each spin's electrons by linear response in PBEsol, without spin–orbit coupling", "program": "dft", "known_error": "It leaves out magnons and disorder of the spins, and in our tests it gave 0.24 to 0.79 times the measured resistivities of seven magnets that are ordered at 300 K, and Fe's current a polarisation of 21%, against 77% measured in a film (arXiv:2412.20531)."}, "notes": ["It's in PBEsol since we don't run r²SCAN's linear response on magnets.", "The remaining notes are on the crystal's structure and ground state.", "r²SCAN puts the magnetic metals Cr, Fe and Co too low in energy beside many of their compounds, so one that has been made can seem unstable, most of all where that element is among its competing phases.", "r²SCAN can give a metal moments that are too large, or that the real one lacks, and can choose the wrong order."], "caution": "The crystal's structure or ground state is in some doubt; see the notes after the results.", "values": {"resistivity_300K_microohm_cm": null}, "structure": {"cell": {"a": 4.107, "c": 11.963}, "sites": [["Ba", "2a", 0, 0, 0], ["Co", "4d", 0, 0.5, 0.25], ["Ge", "4e", 0, 0, 0.3439]], "relaxed_in": "r²SCAN", "starting_structure": "a calculated one from the Materials Project"}, "ground_state": {"method": "r²SCAN", "program": "dft", "energy_above_hull_meV_per_atom": 53, "magnetic_order": "antiferromagnetic"}, "notes_on_the_results": {"notes": ["No value is given. PBEsol loses its moments, so the response would be of another state than the ground state's. Either state may be the real one.", "The remaining notes are on the crystal's structure and ground state.", "In its magnetic order, a distortion strains the crystal by up to 0.6%, which is averaged out in the structure that is given."]}, "run_times": {"this_property": ["PBEsol single point, 2 runs (10 atoms): 10 s (48 k-points, spin-polarised) and 22 s (504 k-points) on 4 vCPUs (Intel Xeon).", "PBEsol single point (10 atoms, 504 k-points, spin-polarised): 16 s on 16 vCPUs (AMD EPYC).", "PBEsol relaxation (10 atoms, 200 k-points, 6 steps): 25 s on 4 vCPUs (Intel Xeon).", "Together these used 8.1 vCPU-minutes."]}}